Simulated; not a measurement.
{"formula": "CaLaH5", "space_group": "I4_1md", "property": "Bader charges", "method": {"name": "r²SCAN, with Bader's analysis of the density", "program": "our DFT code", "known_error": "In our tests on over 100 crystals, our DFT code's and VASP's mean charges of an element differed by 0.01 e in the median, and by about 0.3 e at most, in perchlorates, where our DFT code's match a calculation with all the electrons."}, "notes": ["Sites are numbered by element in the order of the structure's list, and are given only where an element's atoms differ by 0.05 e or more.", "A Bader charge is not an oxidation state: in a salt it's usually smaller, and in an alloy it also counts how the atoms share the space.", "Our own script averages the atoms' charges, and gives any maximum of the density on a bond between two like atoms of a non-metal or metalloid to those atoms.", "The remaining notes are on the crystal's structure and ground state.", "The gap in r²SCAN is typically 20 to 30% too narrow, by our tests."], "structure": {"cell": {"a": 5.532, "c": 10.886}, "sites": [["Ca", "4a", 0, 0, 0], ["La", "4a", 0, 0, 0.4722], ["H", "4a", 0, 0, 0.2475], ["H", "16c", 0.2201, 0.2465, 0.8618]], "relaxed_in": "r²SCAN", "starting_structure": "a calculated one, made by putting other elements into a structure from the Materials Project or the Crystallography Open Database and relaxing it with the learned potential PET-OMat"}, "values": {"mean_charges_e": {"Ca": 1.51, "La": 1.84, "H": -0.67}, "charges_of_unlike_sites_e": {"H1": -0.61, "H2": -0.68}, "mean_basin_volumes_Å3": {"Ca": 13.3, "La": 20.4, "H": 9.9}}, "ground_state": {"method": "r²SCAN", "program": "our DFT code", "energy_above_hull_meV_per_atom": 24, "magnetic_order": "none"}, "run_times": {"this_property": ["Our DFT code, r²SCAN single point with Bader charges (14 atoms, 245 k-points): 12 s on 4 vCPUs (Intel Xeon)."]}}